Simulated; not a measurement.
{"series": "Films of LuOs2 (space group P6_3/mmc) with diffuse faces", "what_changes": "the face and the current's direction", "about": "These values are gathered from the members' own records, and the series may have further members that aren't given here. A pair of members is compared in the methods that have both. The methods disagree on it if two put it in opposite orders, each by more than any stated margin, and it's otherwise too close to tell if one is within that margin. Signs are counted likewise. A percentage is null where the mean size is within the margin. Agreement between methods doesn't show that they're right.", "quantities": [{"quantity": "the resistivity at 10 nm and 295 K, in µΩ cm", "methods_and_checks": ["Plane-wave PAW DFT, on perfect crystals, each at its functional's own 0 K lattice. Each film or square line is a flawless single crystal at 295 K, with the bulk's bands, and with walls that are assumed to scatter every electron diffusely. Grain boundaries, liners, surface states and confinement are left out, so the narrowest widths only show that model's limit. It's solved in the relaxation-time approximation, in which each state takes the transport time of the nearest patch of the Fermi surface in the bulk's full Boltzmann solution for scattering by phonons. A mean is over 192 evenly spread orientations, as for long grains in series. This model passed its lab check on elemental metals' films. With diffuse faces the main method differed from 16 measured rises in resistivity of thin single-crystal films, of 6 elemental metals and nearly all from one laboratory, by 39% on average (12 too low), where our limit for passing is 50%, and gave about half of the one magnet's. It differed from 12 less certain values by a factor of 1.5 on average. An earlier study of this model missed a stricter limit on more films. Lines are unchecked. No compound has a firm check. The indices count a conventional cell whose a, b and c are 5.24, 5.24 and 8.71 Å. By 295 K its mean free path is as short as 1.2 nm, or a few atomic spacings, where the Boltzmann equation is unreliable."], "members": [{"member": "(0001), with the current along [11-20]", "r²SCAN": 123.0, "PBEsol": 98.1, "RPBE": 123.0, "r²SCAN with spin–orbit coupling": 166.0}, {"member": "(0001), with the current at right angles to [11-20]", "r²SCAN": 123.0, "PBEsol": 98.1, "RPBE": 123.0, "r²SCAN with spin–orbit coupling": 166.0}, {"member": "(10-10), with the current along [-12-10]", "r²SCAN": 124.0, "PBEsol": 99.0, "RPBE": 124.0, "r²SCAN with spin–orbit coupling": 169.0}, {"member": "(10-10), with the current at right angles to [-12-10]", "r²SCAN": 49.6, "PBEsol": 39.3, "RPBE": 46.6, "r²SCAN with spin–orbit coupling": 72.0}, {"member": "(11-20), with the current along [0001]", "r²SCAN": 49.7, "PBEsol": 39.3, "RPBE": 46.7, "r²SCAN with spin–orbit coupling": 72.0}, {"member": "(11-20), with the current at right angles to [0001]", "r²SCAN": 125.0, "PBEsol": 99.4, "RPBE": 124.0, "r²SCAN with spin–orbit coupling": 170.0}, {"member": "(10-11), with the current along [-12-10]", "r²SCAN": 124.0, "PBEsol": 99.2, "RPBE": 124.0, "r²SCAN with spin–orbit coupling": 169.0}, {"member": "(10-11), with the current at right angles to [-12-10]", "r²SCAN": 67.3, "PBEsol": 53.9, "RPBE": 65.1, "r²SCAN with spin–orbit coupling": 95.4}], "agreement": {"margin": 1.0, "all methods": {"on_each_member's_sign": {"agree": 8, "disagree": 0}, "on_each_pair's_order": {"agree": 17, "disagree": 0, "too_close_to_tell": 11}}, "PBEsol against r²SCAN": {"on_each_member's_sign": {"agree": 8, "disagree": 0}, "on_each_pair's_order": {"agree": 19, "disagree": 0, "too_close_to_tell": 9}, "mean_difference": -19.9, "mean_absolute_difference_as_percent_of_the_mean_size": 20.3, "mean_absolute_difference_in_changes_between_members_as_percent_of_their_mean_size": 20.1}, "RPBE against r²SCAN": {"on_each_member's_sign": {"agree": 8, "disagree": 0}, "on_each_pair's_order": {"agree": 17, "disagree": 0, "too_close_to_tell": 11}, "mean_difference": -1.15, "mean_absolute_difference_as_percent_of_the_mean_size": 1.2, "mean_absolute_difference_in_changes_between_members_as_percent_of_their_mean_size": 4.1}, "r²SCAN with spin–orbit coupling against r²SCAN": {"on_each_member's_sign": {"agree": 8, "disagree": 0}, "on_each_pair's_order": {"agree": 19, "disagree": 0, "too_close_to_tell": 9}, "mean_difference": 36.7, "mean_absolute_difference_as_percent_of_the_mean_size": 37.4, "mean_absolute_difference_in_changes_between_members_as_percent_of_their_mean_size": 30.2}}}]}